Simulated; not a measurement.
{"formula": "InGaBi2", "space_group": "I-42d", "property": "electron–phonon coupling and superconductivity", "method": {"name": "An attempt at harmonic phonons and their coupling to the electrons by linear response in r²SCAN, without spin–orbit coupling, and then at the isotropic Eliashberg equations, with an assumed μ* of 0.13, the conventional value (arXiv:cond-mat/9604124), which we take at the phonons' root mean square energy", "program": "dft", "known_error": "In our tests, several metals that have been made had an imaginary phonon in PBEsol, and of the 48 that didn't, three had one in r²SCAN."}, "notes": ["Spin–orbit coupling is left out, which may matter with Bi.", "The second relaxation and the linear response have no dispersion forces."], "caution": "Some of these results are doubtful; see the notes after them.", "values": {"electron_phonon_coupling_lambda": null, "superconducting_temperature_K": null}, "structure": {"cell": {"a": 6.527, "c": 12.965}, "sites": [["In", "4a", 0, 0, 0], ["Ga", "4b", 0, 0, 0.5], ["Bi", "8d", 0.2719, 0.25, 0.125]], "relaxed_in": "r²SCAN+rVV10", "starting_structure": "a calculated one from the Alexandria database"}, "ground_state": {"method": "r²SCAN+rVV10", "program": "dft", "energy_above_hull_meV_per_atom": 6, "magnetic_order": "none"}, "notes_on_the_results": {"notes": ["No value is given. It is a semimetal or a poor metal, with a plasma energy of 0.4 eV in r²SCAN, whose few carriers depend too much on the functional and the mesh. There were 2 runs, in which the phonons' mesh, the k-points and the Fermi surface's mesh stood for supercells of the following widths. At 13, 39 and 104 Å, some phonons came out imaginary between the calculated wavevectors. At 19, 37 and 111 Å, the plasma energy was too low, and λ was 0.030.", "The run's numbers follow all the same. They may be far off.", "The DFT code relaxed the crystal again in r²SCAN, where its volume is 1.8% larger. Linear response gave its harmonic phonons and their coupling to the electrons, on a mesh that stands for a supercell 19 Å wide. The electrons' smearing of 0.4 eV, with which the phonons were calculated, can hide a weak charge-density wave. For the sums over the Fermi surface, the phonons and their coupling were interpolated onto a much denser mesh.", "Coupling: λ = 0.03, with 0.03 states per eV per atom at r²SCAN's Fermi level. The phonons that couple have a logarithmic mean of 7.1 meV and a root mean square of 15.2 meV, so λ⟨ω²⟩ = 7 meV². That product goes inversely as the mass of the atoms that move, so it weighs light atoms most, and compares the strength of scattering only between crystals of like masses. The highest phonon is 22.6 meV.", "Phonons under 12.6 meV give half of λ. By wavevector, the 1% of the zone that couples most strongly gives half. The three lowest of the 24 branches give 33%. By the atoms that move, In gives 0.00, Ga gives 0.01 and Bi gives 0.02.", "Transition: the isotropic Eliashberg equations give none down to 0.1 K with an assumed repulsion of μ* = 0.13, or even 0.10.", "The coupling makes the electrons 1 + λ = 1.03 times as heavy, and with that their heat capacity over the temperature is γ = 0.30 mJ/(mol K²) per formula unit. The bands alone give a plasma energy of E = 0.4 eV and a Fermi speed of v = 0.27 × 10⁶ m/s, in the mean over directions. With no isotropic transition, no gap, penetration depth or coherence length is given.", "With an eighth of the points on the mesh for the Fermi surface, λ comes out 1% lower. The density of states on the mesh for the Fermi surface is 13% above the converged one, so λ is probably about as much too high. The figure that is given for the states at the Fermi level is the converged one, and not the mesh's. These numbers are from the run at 19, 37 and 111 Å. At q = (0.5, 0, 0.5) in the reciprocal axes of the cell that is given, where a distortion would double the primitive cell, the phonons are merely interpolated, so an instability there could be missed. Correcting the interpolated phonons on a finer mesh of k-points moves λ by an estimated 21%, so it is rougher than usual.", "The remaining notes are on the crystal's structure and ground state.", "The ground state's bands, in r²SCAN+rVV10, touch or overlap only slightly, and that functional can close a real gap.", "Spin–orbit coupling takes the ground state's density of states at the Fermi level from 0.03 to 0.09 per eV per atom."]}, "run_times": {"this_property": ["r²SCAN single point (8 atoms, 32 k-points): 8 s on 4 vCPUs (Intel Xeon).", "r²SCAN relaxation (8 atoms, 147 k-points, 5 steps): 27 s on 4 vCPUs (Intel Xeon).", "r²SCAN relaxation (8 atoms, 392 k-points, 2 steps): 18 s on 16 vCPUs (Intel Xeon).", "r²SCAN DFPT electron–phonon coupling with its ground state, Boltzmann resistivity and Eliashberg equations, stopped early after an imaginary phonon (8 atoms, 243 k-points, 9-point q-mesh): 57 min on 60 vCPUs (Intel Xeon).", "r²SCAN DFPT electron–phonon coupling with its ground state, Boltzmann resistivity and Eliashberg equations (8 atoms, 128 k-points, 16-point q-mesh, 3,456-point fine k- and q-mesh): 38 min on 60 vCPUs (Intel Xeon).", "Together these used 95 vCPU-hours."]}}